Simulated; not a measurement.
{"formula": "Pd2TiIn", "space_group": "P6_3/mmc", "property": "orbital make-up of the electronic states", "method": {"name": "r²SCAN, with Löwdin's projections of the states", "program": "our DFT code", "known_error": "In our tests on 61 crystals, our DFT code and VASP agreed within 0.05 eV on a centre and 1 point on a share nine times in ten, but another choice of orbitals often changes a share by 10 to 60% of itself, and typically moves a centre by 0.1 eV, or by 0.3 for an early metal's d and 0.7 for a metal's p."}, "notes": ["Our DFT code projects the states on free atoms' orbitals, made orthogonal by Löwdin's method, and our own script averages over energy, so counts and shares are approximate.", "A shell's centre is the mean energy of the middle 80% of its filled states, over all its element's atoms, and its marks are the means around their 10% and 90% points. Its count includes its share of the bonds, so a formally empty shell has one too.", "Energies are from the Fermi level, and states are counted down to −12 eV, or −17 for Ti 3d, In 5s and In 5p. A shell may have gaps between its marks, so its centre is a mean and needn't be a level. Weight in a distant band can pull a mark far out, and the centre too.", "Densities of states are of both spins, and are converged to about 5%, except beside narrow peaks and in dips. Those at the Fermi level are averaged over about 0.1 eV, so beside a steep edge they take in its tail.", "The rest of the states lies in shells that aren't named, such as most elements' outer s, or in no orbital, as between the atoms. Most metals' empty p shells aren't projected on, so their neighbours' counts and shares take in part of that weight.", "These states are calculated without spin–orbit coupling, which would split In 5p."], "values": {"filled_shells": {"Pd 4d": {"electrons_per_atom": 9.2, "centre_eV": -3.73, "lower_mark_eV": -5.0, "upper_mark_eV": -2.1}, "Ti 3d": {"electrons_per_atom": 2.7, "centre_eV": -2.23, "lower_mark_eV": -5.0, "upper_mark_eV": -0.4}, "In 5s": {"electrons_per_atom": 1.2, "centre_eV": -6.19, "lower_mark_eV": -7.9, "upper_mark_eV": -1.9}, "In 5p": {"electrons_per_atom": 2.4, "centre_eV": -2.95, "lower_mark_eV": -5.5, "upper_mark_eV": -0.5}}, "states_at_the_fermi_level_per_eV_per_atom": 0.31, "mean_states_per_eV_per_atom_in_ranges_from_the_fermi_level": {"−1.5 to 0 eV": 0.55, "−0.3 to 0 eV": 0.36, "0 to 0.3 eV": 0.37, "0 to 1.5 eV": 1.08}, "shares_at_the_fermi_level_percent": {"Ti 3d": 50, "Pd 4d": 20, "In 5p": 20, "In 5s": 1, "the rest": 9}, "states_at_the_fermi_level_per_eV_per_atom_of_its_element": {"Pd 4d": 0.12, "Ti 3d": 0.62, "In 5s": 0.013, "In 5p": 0.24}}, "structure": {"cell": {"a": 4.395, "c": 8.264}, "sites": [["Pd", "4f", "1/3", "2/3", 0.585], ["Ti", "2a", 0, 0, 0], ["In", "2c", "1/3", "2/3", 0.25]], "relaxed_in": "r²SCAN", "starting_structure": "a calculated one from the Open Quantum Materials Database"}, "ground_state": {"method": "r²SCAN", "program": "our DFT code", "energy_above_hull_meV_per_atom": 62, "magnetic_order": "none"}, "notes_on_the_results": {"notes": ["Within 1.5 eV of the Fermi level the density of states, per eV and atom and averaged over about 0.1 eV, is highest (2.26) at +0.85 eV. It stays above half of that from +0.68 to +1.23 eV. Within 1.5 eV of the Fermi level it is lowest (0.31) at the Fermi level.", "The remaining notes are on the crystal's structure and ground state.", "The crystal lies 62 meV per atom above another structure of this formula, one from the Materials Project in space group Fm-3m."]}, "run_times": {"this_property": ["Our DFT code, r²SCAN single point with density of states (8 atoms, 405 k-points, 2,312-point k-mesh for the density of states): 57 s on 4 vCPUs (Intel Xeon)."]}}